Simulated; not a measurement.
{"formula": "Rb2CdCl4", "space_group": "I4/mmm", "property": "Bader charges", "method": {"name": "r²SCAN+rVV10, with Bader's analysis of the density", "program": "our DFT code", "known_error": "In our tests on over 100 crystals, our DFT code's and VASP's mean charges of an element differed by 0.01 e in the median, and by about 0.3 e at most, in perchlorates, where our DFT code's match a calculation with all the electrons."}, "notes": ["A Bader charge is not an oxidation state: in a salt it's usually smaller, and in an alloy it also counts how the atoms share the space.", "Our own script averages the atoms' charges, and gives any maximum of the density on a bond between two like atoms of a non-metal or metalloid to those atoms.", "The remaining notes are on the crystal's structure and ground state.", "The gap of a halide in r²SCAN+rVV10 is typically 25 to 35% too narrow, by our tests."], "caution": "The crystal's structure or ground state is in some doubt; see the notes after the results.", "structure": {"cell": {"a": 5.17, "c": 16.116}, "sites": [["Rb", "4e", 0, 0, 0.3605], ["Cd", "2a", 0, 0, 0], ["Cl", "4c", 0, 0.5, 0], ["Cl", "4e", 0, 0, 0.1613]], "relaxed_in": "r²SCAN+rVV10", "starting_structure": "a calculated one from the Materials Project"}, "values": {"mean_charges_e": {"Rb": 0.88, "Cd": 1.22, "Cl": -0.74}, "mean_basin_volumes_Å3": {"Rb": 29.1, "Cd": 15.0, "Cl": 33.5}}, "ground_state": {"method": "r²SCAN+rVV10", "program": "our DFT code", "energy_above_hull_meV_per_atom": 16, "magnetic_order": "none"}, "notes_on_the_results": {"notes": ["The basins leave out 4% of the cell, where the density is under 0.001 electrons per bohr³.", "The remaining notes are on the crystal's structure and ground state.", "Learned potentials relaxed some other structures of this formula and put them higher, and DFT didn't calculate them, so one may still be lower."]}, "run_times": {"this_property": ["Our DFT code, r²SCAN+rVV10 single point with Bader charges (7 atoms, 200 k-points): 15 s on 4 vCPUs (AMD EPYC)."]}}